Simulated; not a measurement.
{"formula": "LiCr(PO4)(OH)", "space_group": "P-1", "property": "relaxed structure and formation energy", "method": {"name": "r²SCAN+U (U = 1 eV on Cr)", "program": "dft", "known_error": "On oxides and halides with a U in our tests, it missed measured formation enthalpies by 0.03 eV per atom and volumes by 1% on average. Its competing phases and elements may have used any of our builds. Put on one zero, their energies agreed within 0.13 meV per atom in nine of ten, but about one magnetic run in fifty ended in another state."}, "notes": ["A learned potential took the relaxation's first steps, and DFT finished it. No distortion of lower symmetry was looked for, except any that an order of spins or orbitals brings, so the crystal may be unstable against one.", "The hull is built from a list of measured and predicted phases of these elements, in the same method. Most of those were relaxed by a learned potential and then loosely by DFT, which in a few left the potential's cell as it was.", "The energies of the metals with a U, and of O₂, F₂ and Cl₂, each have a shift that is fitted to measured formation enthalpies.", "A label such as Cr1 counts that element's sites, in the structure's order.", "The formation energy is relative to bcc Li, Cr's fitted energy, H₂ molecules, black P (measured enthalpies usually start from red P or else from white P, which lies higher) and O₂'s fitted energy.", "Our list of phases has no other structure of this formula, so none was compared.", "The relaxed crystal is itself among the listed phases, one from the Materials Project.", "In our tests on oxides, the gap in r²SCAN with a U missed measured ones by 0.5 eV on average, and was about as often too wide as too narrow.", "r²SCAN+U can choose the wrong magnetic order, or give one to a crystal that really has none."], "caution": "Some of these results are doubtful; see the notes after them.", "values": {"formation_energy_eV_per_atom": -2.337, "energy_above_hull_meV_per_atom": 0, "band_gap_eV": 3.24, "gap_is_direct": false, "least_direct_gap_eV": 3.27, "density_g_per_cm3": 3.33, "volume_Å3_per_atom": 9.48, "magnetic_order": "ferromagnetic", "kind_of_order_is_decided_in_this_method": false, "net_moment_μB_per_formula_unit": 3.0, "dimensions_of_bonding": 3, "is_polar": false, "nearest_neighbours_Å": {"H–O": 0.98, "P–O": 1.53, "Cr–O": 1.95, "Li–O": 1.97}, "neighbours": {"Li": "5 O at 1.97 to 2.13 Å", "Cr1 and Cr2": "6 O at 1.95 to 2.00 Å [CrO₆ octahedron, angles 85 to 95°]", "H": "1 O at 0.98 Å, facing 1 O at 1.87 Å (O–H···O 159°)", "P": "4 O (1 at 1.53, 2 at 1.54 and 1 at 1.55 Å)", "O1": "1 P at 1.55 Å, 1 Cr at 2.00 Å and 2 Li at 2.02 and 2.13 Å", "O2": "1 H at 0.98 Å, 1 Li at 1.97 Å and 2 Cr at 1.99 and 2.00 Å", "O3": "1 P at 1.53 Å and 1 Cr at 1.99 Å (P–O–Cr 141°)", "O4 and O5": "1 P at 1.54 Å, 1 Cr at 1.95 to 1.98 Å and 1 Li at 2.06 to 2.09 Å"}, "shortest_distances_of_other_pairs_Å": {"Li–Li": 2.78, "Li–Cr": 2.97, "Cr–Cr": 3.61}, "lowest_mixture_of_other_formulas": [{"formula": "Li3Cr2(PO4)3", "space_group": "R-3", "share_of_atoms": 0.37, "formation_energy_eV_per_atom": -2.554, "structure_is_from": "the Materials Project"}, {"formula": "CrPO4·H2O", "space_group": "C2/c", "share_of_atoms": 0.333, "formation_energy_eV_per_atom": -2.039, "structure_is_by_analogy": true}, {"formula": "CrO(OH)", "space_group": "Pmn2_1", "share_of_atoms": 0.148, "formation_energy_eV_per_atom": -1.921, "structure_is_from": "the Materials Project"}, {"formula": "Li3PO4", "space_group": "Pmn2_1", "share_of_atoms": 0.148, "formation_energy_eV_per_atom": -2.662, "structure_is_from": "the Materials Project"}], "energy_above_that_mixture_meV_per_atom": -33}, "structure": {"cell": {"a": 5.085, "b": 5.311, "c": 7.214, "alpha": 106.65, "beta": 109.19, "gamma": 97.69}, "sites": [["Li", "2i", 0.2549, 0.6066, 0.1767], ["Cr", "1a", 0, 0, 0], ["Cr", "1b", 0, 0, 0.5], ["H", "2i", 0.3553, 0.0694, 0.3469], ["P", "2i", 0.3227, 0.6385, 0.7684], ["O", "2i", 0.1108, 0.6597, 0.8818], ["O", "2i", 0.1587, 0.954, 0.2768], ["O", "2i", 0.2661, 0.7879, 0.6122], ["O", "2i", 0.3109, 0.3387, 0.6631], ["O", "2i", 0.3675, 0.244, 0.0669]], "relaxed_in": "r²SCAN+U (U = 1 eV on Cr)", "before_relaxation": {"source": "a calculated one from the Materials Project", "space_group": "P-1", "cell": {"a": 5.07, "b": 5.299, "c": 7.192, "alpha": 106.53, "beta": 109.16, "gamma": 97.78}, "sites": [["Li", "2i", 0.253, 0.6059, 0.175], ["Cr", "1a", 0, 0, 0], ["Cr", "1b", 0, 0, 0.5], ["H", "2i", 0.3594, 0.0685, 0.3474], ["P", "2i", 0.3232, 0.6383, 0.7689], ["O", "2i", 0.1104, 0.6588, 0.8817], ["O", "2i", 0.1604, 0.9545, 0.2774], ["O", "2i", 0.2674, 0.7888, 0.613], ["O", "2i", 0.3114, 0.3391, 0.6632], ["O", "2i", 0.3673, 0.2437, 0.0658]]}}, "notes_on_the_results": {"notes": ["Through its 5 O, Li shares edges with 1 Li, 2 Cr and 1 P, and corners with 2 Cr and 2 P. Through its 6 O, Cr1 shares edges with 4 Li, and corners with 2 Cr (Cr–O–Cr 129°) and 4 P. Through its 6 O, Cr2 shares corners with 4 Li, 2 Cr (Cr–O–Cr 129°) and 4 P. Through its 4 O, P shares an edge with 1 Li, and corners with 2 Li and 4 Cr.", "The magnetic order is undecided, since the lowest states are too close to rank with confidence.", "The gap depends on the order: in r²SCAN+U and on the same k-points, another state, with opposed spins and no net moment, has a gap that is 0.27 eV wider.", "Occupations of the d shells' natural orbitals, out of 1 for each spin, with U = 1 eV on Cr: Cr1, majority 0.98 × 3, 0.30, 0.28 and minority 0.23, 0.22, 0.09, 0.08, 0.07; Cr2, majority 0.98 × 3, 0.30, 0.27 and minority 0.23, 0.21, 0.08 × 2, 0.06.", "The band gap is indirect, from the zone-boundary point k = (0.5, −0.5, 0) to Γ. Both edges of the gap belong to the majority spin. The least direct gap within one spin lies at the zone-boundary point k = (0.5, −0.5, 0). Here k is in the reciprocal axes of the conventional cell."]}, "run_times": {"relaxation_and_ground_state": ["The learned potential PET-OMat, first guess at the structure, which DFT may not use (18 atoms): 10 s on 4 vCPUs (AMD EPYC).", "r²SCAN+U single point, 15 runs (spin-polarised): from 6 s (36 atoms, 24 k-points, light settings) to 35 s (18 atoms, 270 k-points) on 16 vCPUs, summing to 3.1 min.", "r²SCAN+U single point, 7 runs (18 atoms, light settings): from 12 s (40 k-points, spin-polarised) to 23 s (45 k-points, spin-polarised) on 4 vCPUs (Intel Xeon), summing to 2.0 min.", "r²SCAN+U relaxation (18 atoms, 60 k-points, spin-polarised, 6 steps): 17 s on 16 vCPUs (Intel Xeon).", "r²SCAN+U single point with band energies, 3 runs (18 atoms, 280 k-points, spin-polarised): from 20 s (bands at 47 k-points) to 34 s (bands at 185 k-points) on 16 vCPUs, summing to 77 s.", "Together these used 84 vCPU-minutes."]}}